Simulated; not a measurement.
{"formula": "As2O5", "space_group": "P2_12_12_1", "property": "point defect", "of": {"defect": "Ge on As's site", "site": ["As", "4a", 0.1221, 0.6528, 0.902]}, "method": {"name": "r²SCAN supercell at one k-point, searched from several starting structures in PBEsol, corrected for its size, and set against HSE06's band edges", "program": "VASP 6.6.1, with our DFT code for the band edges and the permittivity, and pydefect 0.10.1 for the correction", "known_error": "Twenty-four acceptors' levels were 0.26 eV from measured ones on average, and mostly too deep, and localised holes were up to 0.8 eV too deep; formation energies were 0.5 eV off for Schottky and Frenkel pairs, nearly all in halides, and a like calculation of neutral oxygen vacancies was 0.8 eV off."}, "notes": ["This Ge has no valence electron left to give once the defect's charge is −1, so at +1 the further holes are on the host's atoms. Only the nearest neighbours are listed, so longer bonds may be left out. HSE06 often makes so wide a gap too narrow, by a few tenths of an eV or, in the widest, by over 2 eV, so levels may lie further from one edge or both than is given, and one just inside the true gap may be missed. The edges' error also passes into the formation energies of charged states, and of those with a shallow or localised carrier.", "The remaining notes are on the crystal's structure and ground state.", "The gap in r²SCAN is typically 20 to 30% too narrow, by our tests."], "caution": "Some of these results are doubtful; see the notes after them.", "structure": {"cell": {"a": 4.643, "b": 8.49, "c": 8.692}, "sites": [["As", "4a", 0.1156, 0.0326, 0.284], ["As", "4a", 0.1221, 0.6528, 0.902], ["O", "4a", 0.0492, 0.0049, 0.4748], ["O", "4a", 0.0965, 0.3161, 0.5408], ["O", "4a", 0.1392, 0.1088, 0.7538], ["O", "4a", 0.1755, 0.52, 0.3306], ["O", "4a", 0.2109, 0.2233, 0.2525]], "relaxed_in": "r²SCAN", "starting_structure": "a measured one from the Crystallography Open Database"}, "values": {"host_band_gap_eV": 3.77, "stable_charges": [1, 0, -1], "transition_levels": [{"charges": "+1/0", "above_valence_band_eV": null, "below_conduction_band_eV": null}, {"charges": "0/-1", "above_valence_band_eV": 1.54, "below_conduction_band_eV": 2.23, "kind": "hole localised at the defect"}], "formation_energy_with_fermi_level_at_valence_band_top_eV": {"+1": 1.62, "0": 1.82, "-1": 3.35}, "formation_energy_with_fermi_level_in_mid_gap_eV": 1.47, "growth_for_these_energies": {"chemical_potentials_from_elements_at_0_K_eV": {"Ge": -3.58, "As": -1.65}, "in_equilibrium_with": ["solid AsO₂ from the Materials Project", "solid GeAs₂O₇ (structure by analogy)"]}, "unpaired_electrons": {"+1": 0, "0": 1, "-1": 0}, "capture_of_a_carrier": {"charge_before": 0, "captures": "electron", "zero_phonon_line_eV": 2.23, "relaxation_energy_eV": 1.23, "mean_phonon_energy_meV": 63, "huang_rhys_factor": 19.4, "classical_barrier_to_nonradiative_capture_eV": 0.2, "emission_peak_if_radiative_eV": 1.0, "emission_width_at_300_K_eV": 0.72}}, "ground_state": {"method": "r²SCAN", "program": "our DFT code", "energy_above_hull_meV_per_atom": 0, "magnetic_order": "none"}, "notes_on_the_results": {"notes": ["Charges from +1 to −1 were calculated, in a supercell of 84 atoms whose images lie 9.7 Å apart. There, at one mean-value k-point, away from Γ, VASP relaxed ten defect structures with PBEsol, and then, with r²SCAN, the best at each charge that the defect held. A relaxation stops, often at its first step in the second functional, once it is predicted to gain under 4 meV more in the first or 8 meV in the second, and that gain is counted. One that runs out of steps may have up to 50 meV left. The size correction (after Kumagai and Oba) uses a static permittivity of 7.9 to 10.5 by axis. Of two sites it is on the one that is lowest at a charge of −1, by 0.30 eV in PBEsol. Its other charges were started only there, and on another site its levels may differ.", "Aligned by the mean electrostatic potential, HSE06's valence-band top lies 0.91 eV below r²SCAN's, and its conduction-band bottom 0.38 eV above r²SCAN's, whose gap is 2.48 eV with the supercell's settings. Unless it is said below, a deep level stays put while those edges move, so its depth changes by that edge's shift.", "The level (+1/0) isn't settled, since if the localised hole comes out too deep, it comes out too near the valence band. The crossing (+1/−1) doesn't depend on that, and lies 0.87 eV above the valence-band top. At the level (0/−1) the hole is localised on a single O (one with 1 As and 1 Ge neighbours). Its energy is taken from the orbital that it empties, in the distorted cell with that orbital filled, since r²SCAN would spread it out, and moves with the valence-band top from r²SCAN to HSE06.", "At a charge of −1, it has 6 O at 1.85 to 1.89 Å, where As had 6 O at 1.79 to 1.86 Å. At a charge of +1, it has 6 O at 1.79 to 1.95 Å, where As had 6 O at 1.79 to 1.86 Å, and lies 0.3 Å off the site, and one O atom has moved 0.8 Å off its site, and two O have formed a bond of 1.53 Å. At a charge of 0 the defect has the localised hole. 76% of its orbital is on one O, with 6% on another O nearby. The first O's bond to As, of 1.74 Å, lengthens by 0.10 Å, and its bond to Ge, of 1.86 Å, lengthens by 0.14 Å.", "By these energies the crystal can't form from O₂ at 1000 K and 1 bar (−1.10 eV for O), so the growth that needs the least of that gas is taken, whether or not it is the best.", "At a charge of 0 the defect can capture an electron from the conduction-band bottom, which frees 2.23 eV. The atoms then move, by 2.4 amu^½ Å in mass-weighted distance, and give 1.23 eV to phonons, so the emission peaks at 1.00 eV. Of that relaxation, 0.36 eV is the correction for the cell's size, mostly for the ions' polarisation beyond it. The motion and its forces are only those within the cell. By the forces that set off that motion, the phonons' mean energy is 63 meV, and so the Huang–Rhys factor is 19. That makes the band 0.66 eV wide at half its height in the cold, and 0.72 eV at 300 K. The two states' parabolas cross 0.20 eV up, which is the classical barrier to capture without light. Any error in HSE06's gap passes into these energies. Stiff modes rule the phonons' mean energy, so the Huang–Rhys factor is a lower bound. In our tests in GaN, this method's emission peaks were 0.15 to 0.9 eV too low.", "By this method a hole also traps itself in the perfect crystal, by 0.84 eV, so no more than the rest of its depth binds it to the defect.", "These numbers aren't settled, and are only for information. Counted from the valence-band top, the runs put the level (+1/0) at 0.20 eV.", "With the Fermi level less than 0.41 eV below the conduction-band bottom its energy is below zero, so it would form until it had pushed the Fermi level back."]}, "run_times": {"this_property": ["Our DFT code, r²SCAN single point (28 atoms, 45 k-points): 20 s on 4 vCPUs (Intel Xeon).", "Our DFT code, HSE06 single point (28 atoms, 45 k-points): 86 s on 16 vCPUs (AMD EPYC).", "Our DFT code, r²SCAN single point with band energies (28 atoms, 72 k-points, bands at 4 k-points): 37 s on 4 vCPUs (Intel Xeon).", "Our DFT code, r²SCAN DFPT Γ-point phonons, permittivity and Born charges with their ground state (28 atoms, 54 k-points, further k-points of its own for the field's response): 2.8 min on 16 vCPUs (AMD EPYC).", "pydefect, finite-size charge corrections, 17 runs: 2 to 4 s each on 4 vCPUs (AMD EPYC), summing to 43 s.", "Its runs, timed or not, include those on the perfect crystal, and any on an element, but not those behind its hull of competing phases."]}}